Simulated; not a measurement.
{"formula": "AgHg2BS4", "space_group": "Pmn2_1", "property": "quasiparticle band gap", "method": {"name": "G₀W₀ from r²SCAN with the DFT code's correction for the incomplete basis, without phonons or spin–orbit coupling, but for the values that name the coupling", "program": "The DFT code, with the basis correction from", "known_error": "In our tests on 29 compounds of Ag, G₀W₀ from r²SCAN with the basis correction and the self-energy's diagonal alone missed 16 measured band gaps by 0.2 eV on average (by 7% in the median) and by 0.4 at worst, and was too wide in 4 and too narrow in 12. It lay from 0.27 eV below to 0.70 eV above the 13 measured optical gaps, which excitons can lower, and differed from them by 9% in the median. Spin–orbit coupling was included in those tests."}, "notes": ["For the gap with spin–orbit coupling, each band edge is moved as the coupling moves it in r²SCAN."], "values": {"band_gap_eV": 1.74, "gap_type": "direct", "valence_top_at": "Γ", "conduction_bottom_at": "Γ", "least_direct_gap_eV": 1.74, "numerical_error_eV": 0.25, "quasiparticle_weight_at_valence_top": 0.75, "quasiparticle_weight_at_conduction_bottom": 0.78, "gap_between_the_same_states_in_r²SCAN_eV": 0.99, "gap_between_the_same_states_with_bare_exchange_eV": 7.3, "band_gap_with_spin_orbit_eV": 1.73, "least_direct_gap_with_spin_orbit_eV": 1.73}, "structure": {"cell": {"a": 7.796, "b": 6.621, "c": 6.456}, "sites": [["Ag", "2a", 0, 0.148, 0], ["Hg", "4b", 0.2432, 0.2992, 0.4694], ["B", "2a", 0, 0.8108, 0.4944], ["S", "2a", 0, 0.0816, 0.6084], ["S", "2a", 0, 0.8099, 0.1947], ["S", "4b", 0.2088, 0.6784, 0.5848]], "relaxed_in": "r²SCAN", "starting_structure": "a calculated one from the Alexandria database"}, "ground_state": {"method": "r²SCAN", "program": "dft", "energy_above_hull_meV_per_atom": 29, "band_gap_eV": 0.99, "band_gap_with_spin_orbit_eV": 0.97, "magnetic_order": "none"}, "notes_on_the_results": {"notes": ["On 32 k-points, with the screening and the empty bands cut off at 100 eV, G₀W₀'s gap is an unconverged 1.50 eV between the final edge states. Extrapolating the mesh, from 16 and 32 points, changes that by +0.05 eV. The DFT code's own correction for the incomplete basis, taken from two further runs on that finer mesh, one without it and one with it and with the program's own choice of bands and screening cutoff, changes it by +0.19 eV. The numerical error is about ±0.25 eV, mostly from the basis. The basis's share of that error isn't measured for this crystal, but is taken as 40% of the correction, and at least 0.25 eV.", "The compact d levels of Ag converge very slowly with the basis in GW, so where they form a band edge, the gap rests on the DFT code's correction for that basis, and may be off by a few tenths of an eV.", "Spin–orbit coupling changes r²SCAN's gap by under 0.02 eV.", "As is usual, this G₀W₀ takes only the self-energy's diagonal, and linearises the quasiparticle equation. The weights Z are from the runs without the basis correction.", "The DFT code gives the quasiparticle levels and their correction for the basis, and our own scripts extrapolate them in k-points and interpolate them onto a denser mesh of k-points."]}, "run_times": {"this_property": ["G₀W₀@r²SCAN quasiparticle energies with their ground state, 2 runs (16 atoms, 843 bands, 100 eV screening cutoff): 46 s (16 k-points) and 61 s (32 k-points) on 16 vCPUs.", "r²SCAN single point with band energies, 2 runs (16 atoms, 72 k-points): 12 s (bands at 2 k-points) and 15 s (bands at 7 k-points) on 4 vCPUs.", "G₀W₀@r²SCAN quasiparticle energies without the basis correction, with their ground state (16 atoms, 32 k-points, 843 bands, 100 eV screening cutoff): 12 min on 4 vCPUs (Intel Xeon).", "G₀W₀@r²SCAN quasiparticle energies with the basis correction, with their ground state (16 atoms, 32 k-points, 509 bands, 100 eV screening cutoff): 9.1 min on 4 vCPUs (Intel Xeon).", "r²SCAN+SOC single point with band energies (16 atoms, 48 k-points, with a search for the band edges over many further k-points): 4 s on one H100 GPU.", "Together these used 1.9 vCPU-hours and 4 s of an H100."]}}